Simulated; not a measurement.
{"formula": "Sr2MgZn2", "space_group": "Immm", "property": "electric field gradients and quadrupole couplings", "method": {"name": "r²SCAN", "program": "dft", "known_error": "In our tests on 74 crystals, 83 quadrupole couplings of various elements lay typically 10% from the measured ones, and within 25% four times in five, though small ones can be far off."}, "notes": ["The gradients are for atoms at rest. Vzz is the tensor's principal value of largest size. A coupling is the size of eQVzz/h, for the isotope's tabulated quadrupole moment Q (Stone, IAEA, INDC(NDS)-0833, 2021)."], "caution": "Some of these results are doubtful; see the notes after them.", "values": {"sites": {"Sr": {"Vzz_1e21_V_per_m2": 2.01, "asymmetry": 0.98, "isotope": "87Sr", "quadrupole_coupling_size_MHz": 14.8, "highest_NQR_line_MHz": 2.27}, "Mg": {"Vzz_1e21_V_per_m2": 1.43, "asymmetry": 0.06, "isotope": "25Mg", "quadrupole_coupling_size_MHz": 6.89, "highest_NQR_line_MHz": 2.07}, "Zn": {"Vzz_1e21_V_per_m2": 2.56, "asymmetry": 0.4, "Vzz_axis": "along c", "isotope": "67Zn", "quadrupole_coupling_size_MHz": 7.56, "highest_NQR_line_MHz": 2.2}}}, "structure": {"cell": {"a": 4.828, "b": 6.253, "c": 9.568}, "sites": [["Sr", "4i", 0, 0, 0.2923], ["Mg", "2b", 0, 0.5, 0.5], ["Zn", "4g", 0, 0.2916, 0]], "relaxed_in": "r²SCAN", "starting_structure": "a calculated one from the Alexandria database"}, "ground_state": {"method": "r²SCAN", "program": "dft", "energy_above_hull_meV_per_atom": 16, "magnetic_order": "none"}, "notes_on_the_results": {"notes": ["At Sr and Mg, a coarser mesh of k-points may change the gradient by up to a quarter, or by 0.04 × 10²¹ V/m² where it is small.", "Where the asymmetry is near 1, Vzz's sign and axis say little.", "The remaining notes are on the crystal's structure and ground state.", "Another structure of this formula, one from Alexandria in space group C2/c, lies 7 meV per atom below the crystal."]}, "run_times": {"this_property": ["r²SCAN single point with electric field gradients (5 atoms, 3,200 k-points): 14 s on 16 vCPUs (AMD EPYC).", "r²SCAN single point with electric field gradients (5 atoms, 1,536 k-points): 15 s on 4 vCPUs (AMD EPYC).", "Together these used 4.7 vCPU-minutes."]}}